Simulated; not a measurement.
{"fragment": "I", "formula": "I", "covered_by": "Si*, 18 in the cell, or 16.1 a nm²", "face": "CoSi₂(111)", "about": "Part of a network of reactions for the thermal atomic layer deposition of CoSi2 on itself. The slab was cut from the crystal at rev-vdW-DF2's lattice (a = 5.349 Å), and is 10.7 Å thick, with its lowest 50% of atoms held and Si outermost. In rev-vdW-DF2 it had the lowest surface energy of 18 endings of 9 low-index faces that aren't polar, each in its smallest cell, at chemical potentials midway between those of the film's equilibria with its two neighbouring solids. In rev-vdW-DF2's tests of this slab with Cl, CO and an adatom, a finer k-mesh than the energies' moved an energy of adsorption by up to 0.02 eV (1.6%), a wider cell (where the site was the same) by 0.01 eV (1.2%), and more held layers by 0.09 eV (7.5%), where the percentages are of those energies' mean size.", "method": "Plane-wave PAW DFT in our DFT code. rev-vdW-DF2 made the structures and vibrations, from starts that learned potentials proposed, and r²SCAN+rVV10, optB88-vdW and RPBE are single points on those structures. optB88-vdW is close kin to rev-vdW-DF2, so their agreement shows little. RPBE has no dispersion, so it binds large fragments too weakly, to the slab and to each other. A star marks what is adsorbed. Energies are electronic, with no zero-point energy unless they say so. PET-MAD ran with D3 dispersion. The slab is Co36Si72, with its lowest 54 atoms held, in a cell of 1.12 nm² by 30 Å, with a dipole correction. Its k-mesh is 2×2 shifted for structures and 3×3 shifted for energies, which are extrapolated from a Gaussian smearing of 0.2 eV. Each energy had a search for lower electronic states. rev-vdW-DF2's also tested for a magnet, and the other methods have spin only where it found one. In a bond or a structure the slab's atoms are marked (s) and the layer's (l), and z is from the slab's highest atom under the layer alone. Atoms count as bonded within 1.22 times the sum of their covalent radii plus 0.1 Å, and hollows of different stacking aren't told apart. Wavenumbers are with the slab held still, so by the reduced mass the stretch of a bond to one of its atoms is too low, by up to about half where that atom is much the lighter. The layer is held still too, so the stretch of a heavy atom's bond to one of its light atoms can be several times too low. The layer serves as the surface. Its atoms stay near their places in the lowest arrangement found in which all touch the slab, and none of the slab's moves by over about 1.8 Å. Each energy is taken against that layer alone. Whatever the equation names is added to the whole layer. Whether such a layer would form, or last at a process's temperature, isn't tested here.", "the_layer_alone_in_rev-vdW-DF2": {"copies_by_their_bonds": {"Si to 1 Si": 9, "Si to 1 Co and 3 Si": 9}, "contacts_of_bonding_length_between_copies": {"Si–Si": 27}}, "known_errors": ["Against 9 binding energies of H, O and small molecules on Ru, Rh and Ir, derived from measurements, the mean absolute error was 0.33 eV (29% of the mean size) in rev-vdW-DF2, 0.49 (43%) in r²SCAN+rVV10, 0.33 (29%) in optB88-vdW and 0.29 (25%) in RPBE. In rev-vdW-DF2, all of them were too strong. RPBE's error is mostly that of NH₃ and two alkanes, which it binds too weakly or not at all. In rev-vdW-DF2, 7 differences between them of over 0.2 eV (0.61 on average) were 25% off, and 100% had the right sign. So rev-vdW-DF2 missed our pass mark (0.2 eV and 25%, with differences under 50% off and 85% right in sign). Trends between faces are barely tested. No measured case had a halogen, a precursor or a large ligand, or was on Mo or a compound.", "That check is of clean faces. Among spectators only two values were checked, water's binding among O on Ru and CO's barrier to burning among O on Rh (with 0.44 of a layer, against the measured 0.5), and the mean absolute error was 0.18 eV (20% of the mean size) in rev-vdW-DF2, 0.33 (37%) in r²SCAN+rVV10, 0.18 (21%) in optB88-vdW and 0.27 (30%) in RPBE. These are too few for a pass.", "A lower arrangement may exist. A fragment that is no step's reactant has seldom had such a start.", "Of 161 random states and tops on covered faces, a search twice as long from another seed found one lower by over 0.1 eV for 29 (18%), by 1.12 eV at most, and only a higher one for 25. It found one for 1 of the 2 that had none.", "In 14 random cases with no spin in the narrower cells, VASP's r²SCAN+rVV10 gave the saddles' heights over their two ends within 0.008 eV of this program's on average (1.0% of their mean size), and 0.04 eV at worst."], "search": "The learned potential PET-MAD relaxed 32 starts. Another learned potential relaxed the lowest again, with more starts. DFT relaxed 1 of the proposed structures.", "reaction": "I(g) → I*", "its_energy_eV": {"covered": {"rev-vdW-DF2": -2.55, "r²SCAN+rVV10": -2.65, "optB88-vdW": -2.56, "RPBE": -2.06, "range": "0.59 eV, 24% of their mean size (0.10 eV without RPBE)", "signs": "agree"}, "clean": {"rev-vdW-DF2": -2.52, "r²SCAN+rVV10": -2.64, "optB88-vdW": -2.46, "RPBE": -1.97}}, "rise_from_the_clean_face_eV": {"rev-vdW-DF2": -0.03, "r²SCAN+rVV10": -0.01, "optB88-vdW": -0.1, "RPBE": -0.1, "range": "0.09 eV, of values near zero (0.09 eV without RPBE)", "signs": "too near zero to tell"}, "in_rev-vdW-DF2": {"bonded": "I to 1 Si", "bonded_on_the_clean_face": "I to 1 Co and 1 Si", "bonds_to_the_slab_Å": {"I1–Si(l)": [2.48]}, "bader_charge_e": -0.44, "work_function_eV": {"the_layer_alone": 5.13, "with_it": 5.11}, "structure_Å": "I1 0.00 0.00 5.00; Si(l) 0.01 0.00 2.53"}, "run_times": ["a search for a fragment's layers with the learned potential PET-MAD (134 atoms): 4,875 s on 16 vCPUs (AMD EPYC).", "anneals by molecular dynamics, and relaxations with a learned potential, and not DFT (126 atoms): 145 s on one shared H100.", "relaxations with a learned potential, and not DFT, 2 runs (126 to 127 atoms): 2 to 6 s each on one shared H100.", "rev-vdW-DF2 relaxation of a slab in our DFT code, 4 runs (126 to 127 atoms): 55 to 92 s each on 16 vCPUs (AMD EPYC).", "rev-vdW-DF2 single point on a slab in our DFT code, with a search for lower electronic states, 4 runs (126 to 127 atoms): 33 to 656 s each on 16 vCPUs (AMD EPYC, Intel Xeon).", "a search for a fragment's poses with the learned potential PET-MAD (127 atoms): 117 s on 16 vCPUs (Intel Xeon).", "r²SCAN+rVV10 single point on a slab in our DFT code, with a search for lower electronic states, 2 runs (126 to 127 atoms): 220 to 1,389 s each on 16 vCPUs (AMD EPYC, Intel Xeon).", "optB88-vdW single point on a slab in our DFT code, with a search for lower electronic states, 2 runs (126 to 127 atoms): 64 to 74 s each on 16 vCPUs (AMD EPYC).", "RPBE single point on a slab in our DFT code, with a search for lower electronic states, 2 runs (126 to 127 atoms): 59 to 60 s each on 16 vCPUs (AMD EPYC).", "rev-vdW-DF2 force constants of an adsorbate by finite differences in our DFT code (127 atoms): 125 s on 16 vCPUs (AMD EPYC)."]}